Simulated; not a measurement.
{"formula": "C12H19NO3", "space_group": "P1", "property": "effective masses", "method": {"name": "r²SCAN+rVV10 without spin–orbit coupling or phonons, as the bare bands' conductivity masses, averaged over each edge's carriers at 300 K", "program": "The DFT code and BoltzTraP2 26.3.1"}, "notes": ["A carrier's mass is the harmonic mean over directions.", "The distance to the next band is the least at one k-point, among the states within 0.1 eV of the edge.", "A density-of-states mass gives the effective density of states at 300 K, and can lie under the conductivity mass where a band isn't parabolic.", "Values are capped at 50 mₑ. A heavier mass is only rough, and the interpolation's noise can make it far too light.", "Coordinates of k are in the reciprocal axes of the conventional cell.", "The remaining notes are on the crystal's structure and ground state.", "In a crystal of molecules, the gap in r²SCAN+rVV10 was typically 35 to 45% narrower than by G₀W₀ in our tests."], "caution": "Some of these results are doubtful; see the notes after them.", "structure": {"cell": {"a": 5.873, "b": 10.498, "c": 11.197, "alpha": 109.56, "beta": 103.11, "gamma": 104.65}, "sites": [["C", "1a", 0, 0, 0], ["C", "1a", 0.0035, 0.6617, 0.7322], ["C", "1a", 0.0801, 0.996, 0.1369], ["C", "1a", 0.0974, 0.1149, 0.5111], ["C", "1a", 0.0801, 0.0972, 0.8398], ["C", "1a", 0.1145, 0.4035, 0.3383], ["C", "1a", 0.1362, 0.8584, 0.127], ["C", "1a", 0.1604, 0.0916, 0.9643], ["C", "1a", 0.2054, 0.7215, 0.2683], ["C", "1a", 0.356, 0.8538, 0.0791], ["C", "1a", 0.4515, 0.4743, 0.9306], ["C", "1a", 0.4637, 0.4675, 0.8062], ["C", "1a", 0.6078, 0.4277, 1.0057], ["C", "1a", 0.635, 0.4158, 0.7559], ["C", "1a", 0.6535, 0.4135, 0.6222], ["C", "1a", 0.6777, 0.9199, 0.785], ["C", "1a", 0.743, 0.5682, 0.6309], ["C", "1a", 0.7598, 0.9122, 0.9081], ["C", "1a", 0.7679, 0.6912, 0.4752], ["C", "1a", 0.7746, 0.373, 0.9547], ["C", "1a", 0.7881, 0.3676, 0.8306], ["C", "1a", 0.8295, 0.0143, 0.428], ["C", "1a", 0.8374, 0.0132, 0.7507], ["C", "1a", 0.8544, 0.2897, 0.2632], ["H", "1a", 0.0182, 0.6511, 0.827], ["H", "1a", 0.044, 0.7758, 0.753], ["H", "1a", 0.0371, 0.6317, 0.1943], ["H", "1a", 0.044, 0.8784, 0.2999], ["H", "1a", 0.1087, 0.2162, 0.5862], ["H", "1a", 0.1434, 0.6269, 0.6946], ["H", "1a", 0.1957, 0.0612, 0.5612], ["H", "1a", 0.1944, 0.1371, 0.4435], ["H", "1a", 0.2073, 0.1693, 0.8138], ["H", "1a", 0.2186, 0.7267, 0.3685], ["H", "1a", 0.2741, 0.2058, 0.2457], ["H", "1a", 0.3165, 0.8621, 0.9829], ["H", "1a", 0.3607, 0.9422, 0.3302], ["H", "1a", 0.3937, 0.7545, 0.0666], ["H", "1a", 0.3721, 0.7078, 0.2481], ["H", "1a", 0.3479, 0.159, 0.0348], ["H", "1a", 0.3151, 0.5123, 0.9677], ["H", "1a", 0.3344, 0.4986, 0.7461], ["H", "1a", 0.5233, 0.9455, 0.1512], ["H", "1a", 0.4645, 0.3576, 0.546], ["H", "1a", 0.4884, 0.8532, 0.7158], ["H", "1a", 0.5635, 0.4797, 0.4213], ["H", "1a", 0.5937, 0.4312, 0.1016], ["H", "1a", 0.6061, 0.6171, 0.6544], ["H", "1a", 0.6358, 0.8381, 0.9336], ["H", "1a", 0.6204, 0.73, 0.4968], ["H", "1a", 0.7521, 0.6682, 0.371], ["H", "1a", 0.7122, 0.3386, 0.2521], ["H", "1a", 0.739, 0.2415, 0.5371], ["H", "1a", 0.7716, 0.0216, 0.656], ["H", "1a", 0.8109, 0.2287, 0.3225], ["H", "1a", 0.8385, 0.2146, 0.1642], ["H", "1a", 0.8833, 0.5218, 0.4722], ["H", "1a", 0.8944, 0.3336, 1.0106], ["H", "1a", 0.9175, 0.325, 0.7903], ["H", "1a", 0.9506, 0.773, 0.5412], ["H", "1a", 0.922, -0.0071, 0.1745], ["H", "1a", 0.9672, 0.7635, 0.0602], ["O", "1a", 0.1469, 0.5175, 0.4355], ["O", "1a", 0.2922, 0.3759, 0.3004], ["O", "1a", 0.2976, 0.1122, 0.2308], ["O", "1a", 0.6531, 0.0556, 0.4516], ["O", "1a", 0.7951, 0.8933, 0.3381], ["O", "1a", 0.8196, 0.3482, 0.5798], ["N", "1a", 0.1897, 0.8585, 0.2642], ["N", "1a", 0.7375, 0.556, 0.4938]], "relaxed_in": "r²SCAN+rVV10", "starting_structure": "a measured one from the Crystallography Open Database"}, "values": {"electron_mass_mₑ": 8.0, "electron_masses_by_direction_mₑ": {"at 4° from [110]": 3.5, "at 21° from a": 12, "normal to the ab plane": "over 50"}, "electron_density_of_states_mass_mₑ": 7.2, "effective_density_of_conduction_states_at_300_K_per_cm3": 4.8e+20, "conduction_bottom_at": "zone-boundary point k = (0, 0.5, 0)", "distance_to_the_next_conduction_band_eV": 0.06, "hole_mass_mₑ": 35, "hole_masses_by_direction_mₑ": {"at 5° from a": 16, "at 9° from [111]": "over 50", "along [01−1]": "over 50"}, "hole_density_of_states_mass_mₑ": 13, "effective_density_of_valence_states_at_300_K_per_cm3": 1.1e+21, "valence_top_at": "zone-boundary point k = (0.5, −0.5, 0)", "distance_to_the_next_valence_band_eV": 0.06}, "ground_state": {"method": "r²SCAN+rVV10", "program": "dft", "energy_above_hull_meV_per_atom": 118, "magnetic_order": "none"}, "notes_on_the_results": {"notes": ["Electrons, whose edge lies at the zone-boundary point k = (0, 0.5, 0): 3.52 mₑ at 4° from [110], 12.0 at 21° from a and 140 normal to the ab plane, with a harmonic mean of 8.00. Their density-of-states mass, with all bands and valleys, is 7.17 mₑ. At the edge's own wavevector, the next band lies 0.20 eV higher. Among the states within 0.1 eV of the edge, that vertical distance falls to about 0.06 eV.", "Holes, whose edge lies at the zone-boundary point k = (0.5, −0.5, 0): 16.2 mₑ at 5° from a, 50 at 9° from [111] and 300 along [01−1], with a harmonic mean of 35.3. Their density-of-states mass, with all bands and valleys, is 12.5 mₑ. At the edge's own wavevector, the next band lies 0.08 eV lower. Among the states within 0.1 eV of the edge, that vertical distance falls to about 0.06 eV.", "HSE06 puts the valence top at zone-boundary point k = (0.5, 0, −0.5), so the holes' masses may differ from these.", "The remaining notes are on the crystal's structure and ground state.", "Its volume ends 6% smaller than in the measured structure from which it began. The calculation leaves out thermal and zero-point expansion."], "on_the_method": {"known_error": "We have no test on crystals of molecules or on bands as narrow as its electrons' and holes', whose masses depend strongly on the functional, and whose real carriers often hop as small polarons."}}, "run_times": {"this_property": ["r²SCAN+rVV10 single point with band energies, 4 runs (70 atoms, 24 k-points): from 50 s (bands at 50 k-points) to 3.1 min (bands at 320 k-points) on 16 vCPUs, summing to 7.5 min.", "BoltzTraP2, band interpolation and Boltzmann transport (70 atoms, 11 bands, 314 irreducible k-points): 5 s on 4 vCPUs (AMD EPYC).", "Together these used 2.0 vCPU-hours."]}}